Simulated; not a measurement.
{"formula": "Tm2ZnS4", "space_group": "Pnma", "property": "the gap in a hybrid that is tuned to an exact condition in this crystal", "method": {"name": "an optimally tuned hybrid, starting from the crystal as relaxed in r²SCAN", "program": "Our DFT code; Quantum ESPRESSO 7.5 and the patched development version 8.0dev_s227 for the tuning; Wannier90 4.0.3", "run_in": "an optimally tuned hybrid", "in_general": "It is a PBE-based variant of Wing et al.'s hybrid (arXiv:2012.03278). Exact exchange has a share 1/ε∞ at long range. At short range it is tuned until removing an electron from a valence Wannier function costs its level's depth. Elements beyond Ni bring spin–orbit coupling. On 16 simple solids' measured cells, ours missed measured gaps by 0.13 eV on average, 0.4 at worst, allowing for omitted zero-point motion. Quantum ESPRESSO gives the energies, Wannier90 the function, pydefect the images' term and our DFT code the bands. Our own scripts find the share and the function's level and spread, and take spin–orbit coupling and off-mesh edges from a simpler hybrid.", "caveats": ["With r²SCAN's permittivity in place of a hybrid's, this version's gaps lay 0.1 eV under the published method's on average in 16 solids, and 0.3 eV under at most.", "Our PAW files hold the 4f electrons of Tm in the core, as those of a trivalent ion, so its 4f moments and levels are left out unless a method treats that shell by name."]}, "notes": ["The crystal as relaxed in r²SCAN was calculated, with no atom moved, in a hybrid based on PBE whose share of exact exchange changes smoothly with the distance between electrons, from one value to another, and is half-way at 1.3 Å. That distance, set by a range parameter of 0.2 per bohr, is held fixed. Quantum ESPRESSO and Wannier90 tuned the share, and our DFT code gave the bands.", "The share at short range was tuned on a Wannier function of the topmost isolated valence bands (12 per formula unit), the one whose mean level was highest in a first trial. Its centre is at S, and its spread is 2.22 Å².", "The 4f electrons of Tm are held in the core, so this is the gap between the other bands, and any 4f level inside it is missed. The hybrid's stated error wasn't measured on such crystals.", "Our DFT code can't include spin–orbit coupling with that core."], "values": {"band_gap_by_the_optimally_tuned_hybrid_in_eV": 4.03, "excess_of_the_least_direct_gap_over_the_band_gap_by_the_optimally_tuned_hybrid_in_eV": 0, "tuned_share_of_exact_exchange_at_short_range_in_%": 34.2, "spread_of_the_Wannier_function_that_it's_tuned_on_in_Å²": 2.22}, "structure": {"cell": {"a": 13.311, "b": 7.748, "c": 6.253}, "sites": [["Tm", "4a", 0, 0, 0], ["Tm", "4c", 0.2345, 0.25, 0.4962], ["Zn", "4c", 0.4084, 0.25, 0.912], ["S", "4c", 0.0707, 0.25, 0.7442], ["S", "4c", 0.4099, 0.25, 0.2761], ["S", "8d", 0.1681, 0.5121, 0.2436]], "relaxed_in": "r²SCAN", "starting_structure": "a measured one from the Crystallography Open Database"}, "notes_on_the_results": {"notes": ["At long range the share is 18.2%, the inverse of the electronic permittivity, which by perturbation theory in r²SCAN is 5.49, the mean of the principal values 5.44, 5.50 and 5.53.", "In exact theory, taking an electron out of the highest filled level costs just that level's depth. A solid's bands are too spread out to show whether a hybrid obeys this, so it is asked of the function. In a cell of 56 atoms, with 0.33 eV added for the hole's periodic images, taking the electron out cost 0.14 eV more than the depth at a share of 27%, and within 0.01 eV of the depth at a share of 34%. A straight line through those gives the tuned share, 34.2%. An error of a tenth in the images' term would move that by 1.6 points.", "Band gap in the tuned hybrid, without spin–orbit coupling: 4.03 eV, direct, at Γ."]}, "run_times": {"this_calculation": ["Our DFT code, r²SCAN DFPT permittivity and Born charges with their ground state (28 atoms, 24 k-points, 192-point k-mesh for the field's response in a reduced basis): 5.2 min on 16 vCPUs (AMD EPYC).", "pydefect, image-charge correction: 2 s on 4 vCPUs (AMD EPYC).", "Our DFT code, PBE-based global hybrid single point with band energies (28 atoms, 18 k-points, bands at 5 k-points): 5.0 min on 32 vCPUs (Intel Xeon).", "Our DFT code, range-separated hybrid single point (28 atoms, 18 k-points): 2.3 min on 32 vCPUs (Intel Xeon)."]}}